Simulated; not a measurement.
{"formula": "CuAl3P2Se2", "space_group": "P-4m2", "property": "second-order optical susceptibility", "method": {"name": "r²SCAN perturbation theory to third order, for the electrons at low frequency with the ions held", "program": "The DFT code for the response and 0.2.0 for the crystal's structure, with our own scripts for the figures over directions", "known_error": "In our tests on CdTe, ZnGeP₂, GaAs and ZnO, whose gaps in r²SCAN are under 1.5 eV, the largest entries were 1.2, 1.2, 1.35 and 3.2 times those measured with infrared light (ZnO's by Zu et al., arXiv:2304.14532), and a smaller entry was far rougher."}, "notes": ["The response has local fields but no excitons, and keeps r²SCAN's own gap, which is about 1.2 eV on its k-mesh, though a mesh can miss the band edges.", "d is half of χ⁽²⁾, in Voigt's notation with x, y and z along a, b and c. Symmetry, and Kleinman's at low frequency, gives the entries that aren't listed, and all change sign in the inverted crystal.", "A powder's d is Kurtz and Perry's root mean square over orientations, which ignores phase matching. The largest d is a size, without its sign.", "Miller's ratio is the powder's d over the cube of the mean linear susceptibility.", "Where copper's 3d shell is filled, it lies too high in r²SCAN, which tends to make the gap far too narrow, so the electrons' response may be several times too large.", "The remaining notes are on the crystal's structure and ground state.", "r²SCAN puts Cu's and Ag's filled d levels too high, so such a compound's gap is typically 0.6 to 1.1 eV too narrow, and can close."], "structure": {"cell": {"a": 3.89, "c": 11.131}, "sites": [["Cu", "1a", 0, 0, 0], ["Al", "1d", 0, 0, 0.5], ["Al", "2f", 0.5, 0.5, 0.2558], ["P", "2g", 0, 0.5, 0.3773], ["Se", "2g", 0, 0.5, 0.8729]], "relaxed_in": "r²SCAN", "starting_structure": "a calculated one, made by putting other elements into a structure from the Materials Project or the Crystallography Open Database and relaxing it with the learned potential PET-OMat"}, "values": {"powder_d_pm_per_V": 3.36, "largest_d_with_pump_and_harmonic_polarised_alike_pm_per_V": 4.59, "light_polarised_for_that_d": "at θ = 55° from z and φ = 0° from x", "d_pm_per_V": {"d31": 3.98}, "refractive_indices_for_light_polarised": {"across c": 2.661, "along c": 2.72}, "miller_ratio_pm_per_V": 0.014}, "ground_state": {"method": "r²SCAN", "program": "dft", "energy_above_hull_meV_per_atom": 6, "magnetic_order": "none"}, "notes_on_the_results": {"notes": ["The structure was relaxed with older ones."]}, "run_times": {"this_property": ["r²SCAN DFPT Raman tensors and χ⁽²⁾ with their ground state (8 atoms, 192 k-points, further k-points of its own for the field's response): 3.4 min on 16 vCPUs (Intel Xeon)."]}}